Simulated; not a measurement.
{"formula": "Sr2ScAlSe5", "space_group": "Cmc2_1", "property": "Seebeck coefficient against doping and temperature", "of": {"carriers": "holes"}, "method": {"name": "Boltzmann equation at a constant relaxation time, on HSE06's bands with spin–orbit coupling, as our own script fitted them to its levels and r²SCAN's", "program": "The DFT code and BoltzTraP2 26.3.1", "known_error": "In our only tests with gaps over 1 eV in r²SCAN, on three oxides and TiCoSb, whose gaps reach 2.2 eV, it fell short of all 14 measured coefficients, typically by a third. Our checks add no k-points between the lines that a note describes, so a value can occasionally be off by several times what they show, above all where many bands cross near an edge, as in a supercell."}, "notes": ["Each mass is that of one parabolic band with as many holes and the same conductivity or Seebeck coefficient.", "The values without an axis are for grains of all orientations side by side.", "While one sign of carrier conducts, the coefficient depends on how the relaxation time changes with energy, and not on its length. The second set of values has scattering in proportion to the density of states, which in doped crystals missed measurements by more, nearly always falling short, and sometimes had the wrong sign.", "The highest power factor is sought among the dopings of 10¹⁷ to 10²¹ per cm³ that give the coefficient the carriers' own sign, and leave the Fermi level within 0.5 eV of the gap.", "Doping only moves the Fermi level in the static crystal's bands, which is crude at 10²¹ per cm³. Phonon drag and polarons are left out, and whether the crystal can be so doped or so heated isn't calculated.", "The remaining notes are on the crystal's structure and ground state.", "The gap in r²SCAN+rVV10 is typically 20 to 30% too narrow, by our tests."], "structure": {"cell": {"a": 4.011, "b": 18.036, "c": 12.73}, "sites": [["Sr", "4a", 0, 0.1182, 0], ["Sr", "4a", 0, 0.1286, 0.362], ["Sc", "4a", 0, 0.2091, 0.6562], ["Al", "4a", 0, 0.4389, 0.2502], ["Se", "4a", 0, 0.0487, 0.6433], ["Se", "4a", 0, 0.2924, 0.0167], ["Se", "4a", 0, 0.311, 0.3075], ["Se", "4a", 0, 0.3525, 0.6781], ["Se", "4a", 0, 0.5011, 0.4104]], "relaxed_in": "r²SCAN+rVV10", "starting_structure": "a calculated one from the Alexandria database"}, "values": {"net_doping_per_cm3": [1e+18, 1e+19, 1e+20, 1e+21], "seebeck_coefficient_microvolt_per_K": {"300 K": [483, 292, 137, 33], "600 K": [601, 404, 218, 72], "900 K": [665, 467, 274, 111]}, "seebeck_coefficient_with_scattering_by_density_of_states_microvolt_per_K": {"300 K": [398, 207, 66, -7], "600 K": [512, 316, 137, 10], "900 K": [580, 382, 192, 38]}, "seebeck_coefficient_by_axis_microvolt_per_K": {"a": {"300 K": [518, 326, 162, 53], "600 K": [639, 442, 253, 108], "900 K": [710, 512, 318, 154]}, "b": {"300 K": [464, 271, 119, 25], "600 K": [580, 383, 199, 47], "900 K": [637, 439, 246, 68]}, "c": {"300 K": [497, 306, 145, 4], "600 K": [596, 398, 207, 39], "900 K": [644, 446, 251, 76]}}, "conductivity_over_relaxation_time_1e18_per_ohm_m_s": {"300 K": [0.031, 0.3, 2.6, 15], "600 K": [0.023, 0.23, 2.1, 13], "900 K": [0.018, 0.18, 1.7, 12]}, "conductivity_over_relaxation_time_by_axis_1e18_per_ohm_m_s": {"a": {"300 K": [0.021, 0.21, 2.1, 19], "600 K": [0.021, 0.21, 2.0, 18], "900 K": [0.019, 0.19, 1.9, 17]}, "b": {"300 K": [0.052, 0.5, 3.7, 18], "600 K": [0.033, 0.32, 2.8, 15], "900 K": [0.022, 0.22, 2.1, 12]}, "c": {"300 K": [0.021, 0.2, 1.9, 8.5], "600 K": [0.016, 0.16, 1.5, 7.5], "900 K": [0.012, 0.12, 1.1, 6.4]}}, "fermi_level_below_the_valence_band_top_eV": {"300 K": [-0.08, -0.01, 0.07, 0.24], "600 K": [-0.23, -0.11, 0.02, 0.22], "900 K": [-0.41, -0.23, -0.04, 0.19]}, "conductivity_mass_in_electron_masses": {"300 K": [0.9, 0.93, 1.1, 1.9], "600 K": [1.2, 1.2, 1.3, 2.1], "900 K": [1.6, 1.6, 1.7, 2.4]}, "seebeck_mass_in_electron_masses": {"300 K": [0.92, 0.95, 1.2, 1.1], "600 K": [1.2, 1.2, 1.2, 1.2], "900 K": [1.3, 1.3, 1.3, 1.4]}, "highest_power_factor_over_relaxation_time_1e10_W_per_m_K2_s": {"300 K": 5.0, "600 K": 11, "900 K": 17}, "doping_at_that_power_factor_per_cm3": {"300 K": 1e+20, "600 K": 2e+20, "900 K": 4e+20}, "seebeck_coefficient_at_that_power_factor_microvolt_per_K": {"300 K": 117, "600 K": 158, "900 K": 166}, "gap_of_these_bands_eV": 2.29}, "ground_state": {"method": "r²SCAN+rVV10", "program": "dft", "energy_above_hull_meV_per_atom": 7, "magnetic_order": "none"}, "notes_on_the_results": {"notes": ["The bands are r²SCAN's, corrected by a fit to HSE06's own levels at 36 k-points. Near the edges the fit misses a point that is left out of it by about 2 meV, on average.", "The bands have a gap of 2.29 eV, against a gap of 1.78 eV in r²SCAN with spin–orbit coupling.", "The sums count the calculated bands' states within 1.2 eV of the band edges, with BoltzTraP2's limit on the Fermi function's argument (fd._FD_XMAX) set to 60. For the second set, our script finds the mean squared velocity at each energy in bins of 0.005 meV, on up to eight randomly shifted k-meshes.", "BoltzTraP2 interpolated the bands from 392 k-points that symmetry leaves distinct, and misses further points near the edges by about 1 meV. The crystal's lattice planes lie up to 12.7 Å apart, so each k-point near a band edge was put on a line of 16 across the zone, at right angles to those planes. As a check, the sums were repeated with lines of half as many, and with a Fourier series that is smoother from one line to the next, each time with other random shifts. That changes the given tables of Seebeck coefficients and conductivities by 3% or less, with a coefficient's size taken as at least 86 μV/K and at most 500."]}, "run_times": {"this_property": ["r²SCAN single point, 2 runs (18 atoms): 20 s (20 k-points) and 54 s (80 k-points) on 4 vCPUs (AMD EPYC).", "r²SCAN single point with band energies (18 atoms, 20 k-points, bands at 48 k-points): 24 s on 16 vCPUs (AMD EPYC).", "r²SCAN single point with band energies, 2 runs (18 atoms, 20 k-points, bands at 8 k-points): 28 to 31 s each on 4 vCPUs (AMD EPYC).", "r²SCAN+SOC single point with band energies, 5 runs (18 atoms, 20 k-points): from 43 s (bands at 6 k-points) to 2.5 min (bands at 55 k-points) on 16 vCPUs (Intel Xeon), summing to 7.9 min.", "Gaussian-process model of a hybrid's correction to the bands, 3 runs: 2 to 4 s each on 4 vCPUs (Intel Xeon), summing to 10 s.", "HSE06+SOC single point with band energies, 5 runs (18 atoms, 10 k-points, bands at 6 k-points, light settings): 2.7 to 5.9 min each on 32 vCPUs (Intel Xeon), summing to 21 min.", "r²SCAN+SOC single point with band energies, 5 runs (18 atoms, 20 k-points): from 2.0 min to 9.9 min (both of those: bands at 56 k-points) on 16 vCPUs (Intel Xeon), summing to 21 min.", "BoltzTraP2, band interpolation and Boltzmann transport, 3 runs (18 atoms, 30 bands): from 19 s (207 irreducible k-points) to 28 s (392 irreducible k-points) on 4 vCPUs (AMD EPYC), summing to 67 s.", "Together these used 19 vCPU-hours."]}}